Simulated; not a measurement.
{"formula": "RbK2RuO4", "space_group": "I-4", "property": "magnetic ordering temperature, exchange couplings and magnons", "method": {"name": "r²SCAN fit to collinear orders' energies, with a classical Monte Carlo", "program": "The DFT code and UppASD 6.0.2", "known_error": "On insulators in our tests, it came within a quarter of the measured ordering temperature for 8 of 17, and was mostly too high."}, "notes": ["The couplings are from the energies of collinear orders, with the relaxed crystal held. 14 runs were made, in cells of up to 32 atoms. The k-meshes have 32 to 72 points.", "The Curie–Weiss temperature is much rougher than an ordering temperature, and can have the wrong sign where couplings compete.", "A coupling's neighbours are the number of such pairs that an atom of its first site has, on average.", "With the same couplings, quantum spins S would have mean-field and Curie–Weiss temperatures (S + 1)/S times as large as these classical ones.", "The remaining notes are on the crystal's structure and ground state.", "r²SCAN can choose the wrong magnetic order, or give one to a crystal that really has none."], "caution": "Some of these results are doubtful; see the notes after them.", "structure": {"cell": {"a": 6.184, "c": 8.49}, "sites": [["Rb", "2a", 0, 0, 0], ["K", "2b", 0, 0, 0.5], ["K", "2c", 0, 0.5, 0.25], ["Ru", "2d", 0, 0.5, 0.75], ["O", "8g", 0.1825, 0.2965, 0.6695]], "relaxed_in": "r²SCAN", "starting_structure": "a calculated one from the Alexandria database"}, "values": {"neel_temperature_K": 2.8, "mean_field_temperature_K": 7.2, "curie_weiss_temperature_K": -13, "model_keeps_the_order": true, "magnon_bandwidth_meV": 5.0, "fastest_magnon_speed_km_per_s": 3.3, "mean_spins_with_what_they_induce_μB": {"Ru": 1.0}, "chief_couplings": [{"pair": "Ru–Ru", "distance_Å": 6.09, "neighbours": 8, "spins": "half opposed", "J_meV": -0.17}, {"pair": "Ru–Ru", "distance_Å": 6.18, "neighbours": 4, "spins": "opposed", "J_meV": -0.48}, {"pair": "Ru–Ru", "distance_Å": 8.75, "neighbours": 4, "spins": "parallel", "J_meV": -0.02}]}, "ground_state": {"method": "r²SCAN", "program": "dft", "energy_above_hull_meV_per_atom": 79, "magnetic_order": "antiferromagnetic"}, "notes_on_the_results": {"notes": ["They are fitted to E = −Σ J e·e over pairs of unit vectors, so a positive J favours parallel spins. There are 4 couplings, out to 8.7 Å, which take in those of longer bonds. Of the couplings, 1 is too small to tell from none, and taken as none. The fit misses the energies by 0.00 meV per spin, where those energies span 2.6 meV per spin.", "All of one atom's couplings add up to: Ru +1.85 meV. In such a sum each counts as positive where it favours this order. In the model, parallel spins lie 2.6 meV per spin above this order, with the structure held.", "In the model this order is stable against every small turn, so no spiral, canting or other order lies lower.", "In one direction its order has next to no stiffness, since its layers or chains are hardly coupled or since couplings cancel, and a lone layer or chain of such spins never quite orders. So the Monte Carlo's figure is only an estimate: the temperature at which the order spreads across the finite sample that was simulated, or across one of its layers. Whether and where the real crystal orders would depend on its anisotropy and on quantum fluctuations, which are left out.", "The magnons are from linear spin-wave theory without anisotropy. The long waves' speed in the slowest direction couldn't be settled.", "The remaining notes are on the crystal's structure and ground state.", "Without a U, the gap in r²SCAN of a compound with moments on an open d shell can be several times too narrow.", "The ground state leaves out spin–orbit coupling, which is strong on Ru, and can change or remove the moments, and with them the order and any gap."]}, "run_times": {"this_property": ["r²SCAN single point, 12 runs (spin-polarised): from 8 s (16 atoms, 72 k-points) to 34 s (32 atoms, 36 k-points) on 16 vCPUs, summing to 3.5 min.", "r²SCAN single point, 2 runs (16 atoms, 64 k-points, spin-polarised): 36 to 37 s each on 4 vCPUs (Intel Xeon).", "UppASD, classical Heisenberg Monte Carlo temperature scan with the model's ground state and spin waves (2 spins and 16 couplings per cell, supercells of some thousands of spins): 31 s on 16 vCPUs (AMD EPYC).", "Together these used 70 vCPU-minutes."]}}